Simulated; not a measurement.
{"formula": "PbSe", "space_group": "Cmcm", "property": "vacancy", "of": {"defect": "Se vacancy", "charge": 0}, "method": {"name": "r²SCAN+rVV10 supercell, relaxed in a fixed cell", "program": "dft", "known_error": "In 25 pure metals the vacancy's energy was 0.3 eV from the measured one on average and up to 1.1 eV off, and five vacancies other than O's in compounds with a gap were 0.2 to 1.1 eV too low; no alloy or metallic compound was checked, and of magnetic compounds only two oxides, whose O vacancies were 0.3 and 0.9 eV too high."}, "notes": ["It is in a supercell of 60 atoms that repeats every 12.0 Å.", "In the compound the chemical potential of Se is at most its element's, and wherever it is lower, the vacancy costs less by as much.", "Only the neutral defect was calculated, though in a crystal with a gap a charged one may cost less.", "The values leave out spin–orbit coupling.", "The remaining notes are on the crystal's structure and ground state.", "A real form can lie above another if it is made at high pressure or temperature. DFT can also misrank two forms, as r²SCAN puts rutile above anatase, and hcp Co above bcc.", "Without spin–orbit coupling, the gap in r²SCAN+rVV10 of a compound of Pb, Bi or Po can be far wider than the real one, as it is in PbTe and Bi₂Te₃.", "With spin–orbit coupling a gap in r²SCAN+rVV10 is usually too narrow, so it needn't be nearer the real one than the gap without."], "structure": {"cell": {"a": 4.276, "b": 11.998, "c": 4.431}, "sites": [["Pb", "4c", 0, 0.1284, 0.25], ["Se", "4c", 0, 0.3624, 0.25]], "relaxed_in": "r²SCAN+rVV10", "starting_structure": "a calculated one from the Materials Project"}, "values": {"formation_energy_with_its_atom_put_in_its_element_eV": 2.38, "the_same_with_no_atom_moved_eV": 2.62, "element_as": "trigonal Se (space group P3_121)", "change_of_net_moment_muB": 0.0}, "ground_state": {"method": "r²SCAN+rVV10", "program": "dft", "energy_above_hull_meV_per_atom": 35, "magnetic_order": "none"}, "notes_on_the_results": {"notes": ["Relaxing moves the nearest atoms: 5 Pb by 0.09 to 0.38 Å inwards.", "The crystal's gap in r²SCAN+rVV10 is 1.16 eV, and the vacancy leaves 2.0 electrons in it, about 0.5 eV above the valence band.", "A learned potential (PET-OMat) gave DFT its first guess. It also pushed the atoms around this vacancy to look for other minima, and the lowest that it reached in that way led DFT to the same energy as another starting structure. From the undistorted crystal, DFT reached the same energy.", "The remaining notes are on the crystal's structure and ground state.", "The crystal lies 35 meV per atom above another structure of this formula, a measured one (COD 9011360) in space group Fm-3m."]}, "run_times": {"this_property": ["The learned potential PET-OMat, relaxations of a supercell with a vacancy (59 atoms, 1 defect position): 37 s on 16 vCPUs (AMD EPYC).", "r²SCAN+rVV10 relaxation in a fixed cell, 4 runs (6 k-points): from 23 s (59 atoms, 6 steps) to 51 s (60 atoms, 5 steps) on 16 vCPUs, summing to 2.1 min.", "r²SCAN+rVV10 single point, 8 runs (59 atoms): from 14 s (6 k-points) to 81 s (16 k-points) on 16 vCPUs, summing to 5.0 min.", "r²SCAN+rVV10 single point, 2 runs (4 atoms): 7 s (90 k-points) and 11 s (240 k-points) on 4 vCPUs (Intel Xeon).", "Together these used 2.1 vCPU-hours.", "Its runs, timed or not, include those on the perfect crystal, but not any shared ones behind its element's energy."]}}